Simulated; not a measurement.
{"formula": "Li2CdSnBr6", "space_group": "R3", "property": "Mössbauer parameters", "of": {"nucleus": "119Sn"}, "method": {"name": "r²SCAN+rVV10", "program": "dft", "known_error": "In our tests its isomer shifts missed 27 measured ones by 0.12 mm/s on average, and its splittings were typically a quarter off, and too large for tin(II)."}, "notes": ["The parameters are for atoms at rest. Velocities are for the γ ray of 23.87 keV. The splitting has the sign of eQVzz, for the excited level's tabulated quadrupole moment Q of −132 mb (Stone, IAEA, INDC(NDS)-0833, 2021).", "The isomer shift is against CaSnO₃ or SnO₂, from the density at the nucleus by a straight line that is fitted to the measured shifts of 27 sites. How well it ranks similar crystals hasn't been tested.", "Spin–orbit coupling is left out, which can move the gradients at and beside Sn. In our tests it moved some heavy elements' by next to nothing, and Bi's in Bi₂Se₃ by over half.", "The remaining notes are on the crystal's structure and ground state.", "The gap of a halide in r²SCAN+rVV10 is typically 25 to 35% too narrow, by our tests."], "values": {"sites": {"Sn": {"isomer_shift_mm_per_s": 4.24, "quadrupole_splitting_mm_per_s": -0.11, "Vzz_1e21_V_per_m2": 1.39, "asymmetry": 0, "Vzz_axis": "along c"}}}, "structure": {"cell": {"a": 6.984, "c": 19.13}, "sites": [["Li", "3a", 0, 0, 0], ["Li", "3a", 0, 0, 0.5014], ["Cd", "3a", 0, 0, 0.192], ["Sn", "3a", 0, 0, 0.6947], ["Br", "9b", 0.0028, 0.35, 0.2583], ["Br", "9b", 0.01, 0.628, 0.7621]], "relaxed_in": "r²SCAN+rVV10", "starting_structure": "a calculated one from the Alexandria database"}, "ground_state": {"method": "r²SCAN+rVV10", "program": "dft", "energy_above_hull_meV_per_atom": 40, "magnetic_order": "none"}, "notes_on_the_results": {"notes": ["By Löwdin's projections, Sn's valence shell holds 1.96 s and 1.43 p electrons, of which the p orbital along the axis of Vzz holds 0.47 electrons, and the two across it 0.48 each on average. These counts move charge from anions to cations, so they compare only between sites with like neighbours, and to about 0.03 electron. In our tests an imbalance of under 0.2 electron followed the gradient poorly. In a few test crystals an s electron was worth about +3.6 mm/s of shift, and a p electron −0.4."]}, "run_times": {"this_property": ["r²SCAN+rVV10 single point with electric field gradients (10 atoms, 162 k-points): 47 s on 4 vCPUs (Intel Xeon).", "r²SCAN+rVV10 single point (10 atoms, 162 k-points): 44 s on 4 vCPUs (Intel Xeon).", "Together these used 6.1 vCPU-minutes."]}}